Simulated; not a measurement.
{"formula": "Fe3O2(PO4)2", "space_group": "P2_1/c", "property": "lattice thermal conductivity", "of": {"temperature_K": 300}, "method": {"name": "the phonons' Boltzmann equation with three-phonon, four-phonon and isotope scattering but none by spins, and wave-like tunnelling between branches, on forces from r²SCAN+U", "program": "The DFT code, phono3py 4.13 and FourPhonon 1.3, with our own scripts for the force constants", "known_error": "In our test of r²SCAN near 300 K on 44 crystals that are bonded in three dimensions, it lay typically 13% above single crystals' measured values and 50% above polycrystals', and one in ten was off by a factor of 2. None of those was a metal or a magnet, or held hydrogen."}, "notes": ["The crystal is taken as perfectly ordered, and any mixing of its elements on one kind of site, as in a solid solution, would usually lower the conductivity, and greatly if their masses differ widely.", "The conductivity is a mean over directions, for the perfect lattice as it is at 0 K, whether or not that survives to this temperature.", "The force constants were fitted to the forces in 70 randomly displaced supercells, with Born charges found by perturbation theory with PBEsol+U, on the crystal as relaxed in that, with a U of 3.5 eV on Fe.", "The strongest bonds set the cubic forces' share, which says little of a loosely held atom.", "The carriers' medians are weighted by the heat that each mode carries, and that of the free path needn't be the product of the other two. These medians follow whichever modes still carry the heat, so more scattering can raise them.", "Branches are counted from the lowest at each wavevector.", "The phonons' mesh has 245 wavevectors, and a listed mode's share of the heat is that of all its equivalent wavevectors together. The modes nearest Γ also stand for the longer waves that the mesh misses, so their shares, and those of the lowest frequencies, depend on the mesh. The four-phonon rates are sampled at random, so the lifetime and share of a mode that is scattered mostly that way can be far off.", "Tunnelling between branches is in the conductivity, and is left out of the shares of the heat and of the medians.", "An element's sites are numbered in the order in which the structure lists them.", "The heat capacity and the diffusivity too are the vibrations' alone.", "Wavevectors q are in the reciprocal axes of the conventional cell.", "The remaining notes are on the crystal's structure and ground state.", "In our tests on oxides, the gap in r²SCAN with a U missed measured ones by 0.5 eV on average, and was about as often too wide as too narrow.", "r²SCAN+U can choose the wrong magnetic order, or give one to a crystal that really has none."], "caution": "The crystal's structure or ground state is in some doubt; see the notes after the results.", "values": {"conductivity_W_per_m_K": 3.2, "conductivity_by_axis_W_per_m_K": {"a": 3.1, "b": 3.2, "c": 3.2}, "principal_conductivities_W_per_m_K": [3.1, 3.2, 3.4], "isotopically_pure_conductivity_W_per_m_K": 3.2, "conductivity_in_100_nm_grains_W_per_m_K": 2.5, "conductivity_by_axis_within_one_100_nm_grain_W_per_m_K": {"a": 2.4, "b": 2.6, "c": 2.5}, "frequency_below_which_heat_is_carried_in_100_nm_grains_cm-1": {"50%": 73, "90%": 220}, "percent_of_heat_by_the_lowest_three_branches_in_100_nm_grains": 64, "lattice_thermal_diffusivity_mm2_per_s": 1.3, "isochoric_heat_capacity_MJ_per_m3_K": 2.46, "heat_carriers": {"median_free_path_nm": 23, "median_speed_km_per_s": 3.2, "median_lifetime_ps": 6.9, "percent_of_heat_capacity_that_carries_half_the_heat": 0.67}, "frequency_below_which_heat_is_carried_cm-1": {"50%": 61, "90%": 187}, "percent_of_heat_by_frequency_cm-1": {"0 to 50": 35, "50 to 100": 40, "100 to 150": 11, "150 to 200": 5, "200 to 250": 3, "250 to 300": 1, "over 300": 5}, "percent_of_heat_by_branch": {"1": 30, "2": 30, "3": 12, "4": 3, "5": 2, "6": 1, "7 to 90": 21}, "modes_that_carry_the_most_heat": [{"branch": 2, "at": "q = (0, 1/7, 0)", "equivalent_wavevectors": 2, "frequency_cm-1": 28, "speed_km_per_s": 4.1, "lifetime_ps": 42, "percent_of_heat": 3.8}, {"branch": 3, "at": "q = (0, 0, 1/7)", "equivalent_wavevectors": 2, "frequency_cm-1": 51, "speed_km_per_s": 6.7, "lifetime_ps": 12, "percent_of_heat": 3.5}, {"branch": 2, "at": "q = (0, 0, 1/7)", "equivalent_wavevectors": 2, "frequency_cm-1": 31, "speed_km_per_s": 4.1, "lifetime_ps": 27, "percent_of_heat": 2.8}, {"branch": 2, "at": "q = (1/5, 0, −1/7)", "equivalent_wavevectors": 2, "frequency_cm-1": 38, "speed_km_per_s": 4.0, "lifetime_ps": 22, "percent_of_heat": 2.7}, {"branch": 1, "at": "q = (1/5, 0, 0)", "equivalent_wavevectors": 2, "frequency_cm-1": 31, "speed_km_per_s": 2.7, "lifetime_ps": 47, "percent_of_heat": 2.6}, {"branch": 2, "at": "q = (1/5, 0, 0)", "equivalent_wavevectors": 2, "frequency_cm-1": 42, "speed_km_per_s": 3.6, "lifetime_ps": 26, "percent_of_heat": 2.5}, {"branch": 1, "at": "q = (0, 1/7, 0)", "equivalent_wavevectors": 2, "frequency_cm-1": 25, "speed_km_per_s": 3.8, "lifetime_ps": 29, "percent_of_heat": 2.3}, {"branch": 3, "at": "q = (0, 1/7, 0)", "equivalent_wavevectors": 2, "frequency_cm-1": 40, "speed_km_per_s": 5.6, "lifetime_ps": 13, "percent_of_heat": 2.1}], "heat_capacity_weighted_anharmonic_linewidth_percent_of_frequency": 2.7, "cubic_forces_at_classical_thermal_displacements_percent_of_harmonic": 15, "four_phonon_percent_of_heat_carrying_phonons_scattering": 18, "tunnelling_percent_of_conductivity": 18}, "structure": {"cell": {"a": 7.351, "b": 7.249, "c": 7.329, "beta": 118.24}, "sites": [["Fe", "2a", 0, 0, 0], ["Fe", "4e", 0.2583, 0.2226, 0.774], ["P", "4e", 0.2541, 0.633, 0.9935], ["O", "4e", 0.0715, 0.7285, 0.4069], ["O", "4e", 0.2124, 0.5093, 0.8054], ["O", "4e", 0.2004, 0.1468, -0.0044], ["O", "4e", 0.252, 0.5168, 0.1646], ["O", "4e", 0.4527, 0.7406, 0.0668]], "relaxed_in": "r²SCAN+U (U = 2.5 eV on Fe)", "starting_structure": "a calculated one from the Materials Project"}, "ground_state": {"method": "r²SCAN+U", "program": "dft", "energy_above_hull_meV_per_atom": 59, "magnetic_order": "antiferromagnetic"}, "notes_on_the_results": {"notes": ["The direction of the lowest principal value lies 13° from a.", "The forces are those of the antiferromagnetic state that was calculated, at 0 K. Its spins or orbitals then have less symmetry than the crystal, so the fit averages the force constants over their domains, and misses the harmonic forces by 0.8%. Heat that the spins carry is left out, and so is their scattering of phonons. That scattering would lower the lattice's part, above all where the spins are disordered. In our test at 300 K, MnF₂, MnO and MnTe, and NiO and Fe₂O₃ with a U, came out at 0.7 to 1.4 times their measured conductivities, but Cr₂O₃ at 3.4 times.", "The conductivity would be 23% higher without four-phonon scattering, and unchanged in the relaxation-time approximation.", "Our own correction for the longest sound waves, which phono3py's mesh samples poorly, gives 14% of the conductivity.", "The grains' walls are taken to scatter every phonon. The conductivity in grains includes 0.57 W/(m K) of tunnelling, which was calculated again with the walls' scattering added to the modes' widths. The values by axis within one grain include tunnelling.", "Tunnelling isn't calculated again for the mean values without four-phonon scattering and with one isotope of each element, but is held at 0.57 W/(m K).", "By the fitted force constants, the lowest optical mode at Γ is 84 cm⁻¹, with 90% of its kinetic energy on O (39% on O4 and 18% on O1); and the lowest mode of the waves that double the cell, at q = (1/2, 0, 0), is 55 cm⁻¹, moving the atoms mostly along c, with 44% of its kinetic energy on Fe (27% on Fe2 and 17% on Fe1), 41% on O (12% on O2 and 11% on O4) and 15% on P. A mode can be low because its atoms are heavy, so these shares needn't show which atom is held most loosely.", "A separate calculation of its harmonic spectrum, by frozen waves, found no imaginary mode at its own wavevectors.", "The remaining notes are on the crystal's structure and ground state.", "Learned potentials relaxed some other structures of this formula and put them higher, and DFT didn't calculate them, so one may still be lower.", "In its magnetic order, a distortion shifts atoms by up to 0.02 Å, which is averaged out in the structure that is given."]}, "run_times": {"this_property": ["Drawing of randomly displaced supercells: 4 s on 4 vCPUs (AMD EPYC).", "r²SCAN+U single point, 74 runs (spin-polarised): from 40 s (90 atoms, 9 k-points) to 3.0 min (150 atoms, 12 k-points) on 16 vCPUs (AMD EPYC), summing to 1.7 h.", "PBEsol+U single point, 3 runs (30 atoms, spin-polarised): from 17 s (36 k-points) to 56 s (5×5×5 k-mesh) on 16 vCPUs (AMD EPYC), summing to 94 s.", "PBEsol+U search for the lowest filling of the orbitals (30 atoms, 8 k-points, spin-polarised, light settings): 28 s on 4 vCPUs (AMD EPYC).", "PBEsol+U relaxation (30 atoms, 60 k-points, spin-polarised, 8 steps): 63 s on 16 vCPUs (AMD EPYC).", "PBEsol+U single point with band energies, 3 runs (30 atoms, 5×5×5 k-mesh, spin-polarised): from 65 s (bands at 108 k-points) to 70 s (bands at 45 k-points) on 16 vCPUs (AMD EPYC), summing to 3.4 min.", "PBEsol+U DFPT permittivity and Born charges with their ground state (30 atoms, 72 k-points, further k-points of its own for the field's response, spin-polarised): 2.9 min on 16 vCPUs (AMD EPYC).", "phono3py and FourPhonon, phonon Boltzmann transport with three-phonon scattering and randomly sampled four-phonon processes, after a fit of force constants to given forces (30 atoms, 245 three-phonon q-points): 14 min on 16 vCPUs (AMD EPYC).", "Together these used 33 vCPU-hours."]}}